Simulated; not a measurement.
{"formula": "Sr2YRh4Sb3", "space_group": "P-4m2", "property": "orbital make-up of the electronic states", "method": {"name": "r²SCAN, with Löwdin's projections of the states", "program": "our DFT code", "known_error": "In our tests on 61 crystals, our DFT code and VASP agreed within 0.05 eV on a centre and 1 point on a share nine times in ten, but another choice of orbitals often changes a share by 10 to 60% of itself, and typically moves a centre by 0.1 eV, or by 0.3 for an early metal's d and 0.7 for a metal's p."}, "notes": ["Our DFT code projects the states on free atoms' orbitals, made orthogonal by Löwdin's method, and our own script averages over energy, so counts and shares are approximate.", "A shell's centre is the mean energy of the middle 80% of its filled states, over all its element's atoms, and its marks are the means around their 10% and 90% points. Its count includes its share of the bonds, so a formally empty shell has one too.", "Energies are from the Fermi level, and states are counted down to −12 eV, or −17 for Y 4d, Sb 5s and Sb 5p. A shell may have gaps between its marks, so its centre is a mean and needn't be a level. Weight in a distant band can pull a mark far out, and the centre too.", "Densities of states are of both spins, and are converged to about 5%, except beside narrow peaks and in dips. Those at the Fermi level are averaged over about 0.1 eV, so beside a steep edge they take in its tail.", "The rest of the states lies in shells that aren't named, such as most elements' outer s, or in no orbital, as between the atoms. Most metals' empty p shells aren't projected on, so their neighbours' counts and shares take in part of that weight.", "The empty d shell of Sr is projected on for the shares, and not for the counts.", "The d shells of Sr and Y are wide enough to take in part of the neighbours' states, so their weight in the filled states and at the Fermi level can be too high.", "These states are calculated without spin–orbit coupling, which would split Sb 5p."], "values": {"filled_shells": {"Y 4d": {"electrons_per_atom": 2.2, "centre_eV": -2.63, "lower_mark_eV": -6.3, "upper_mark_eV": -0.6}, "Rh 4d": {"electrons_per_atom": 8.6, "centre_eV": -2.45, "lower_mark_eV": -4.3, "upper_mark_eV": -1.2}, "Sb 5s": {"electrons_per_atom": 1.6, "centre_eV": -10.18, "lower_mark_eV": -10.7, "upper_mark_eV": -6.8}, "Sb 5p": {"electrons_per_atom": 3.6, "centre_eV": -3.64, "lower_mark_eV": -5.1, "upper_mark_eV": -0.8}}, "states_at_the_fermi_level_per_eV_per_atom": 0.49, "mean_states_per_eV_per_atom_in_ranges_from_the_fermi_level": {"−1.5 to 0 eV": 0.56, "−0.3 to 0 eV": 0.6, "0 to 0.3 eV": 0.65, "0 to 1.5 eV": 0.52}, "shares_at_the_fermi_level_percent": {"Rh 4d": 44, "Sb 5p": 22, "Sr 4d": 14, "Y 4d": 8, "Sb 5s": 1, "the rest": 11}, "states_at_the_fermi_level_per_eV_per_atom_of_its_element": {"Sr 4d": 0.33, "Y 4d": 0.4, "Rh 4d": 0.53, "Sb 5s": 0.023, "Sb 5p": 0.36}}, "structure": {"cell": {"a": 4.454, "c": 11.329}, "sites": [["Sr", "2g", 0, 0.5, 0.2639], ["Y", "1a", 0, 0, 0], ["Rh", "1c", 0.5, 0.5, 0.5], ["Rh", "1d", 0, 0, 0.5], ["Rh", "2g", 0, 0.5, 0.8559], ["Sb", "1b", 0.5, 0.5, 0], ["Sb", "2g", 0, 0.5, 0.6269]], "relaxed_in": "r²SCAN", "starting_structure": "a calculated one from the Alexandria database"}, "ground_state": {"method": "r²SCAN", "program": "our DFT code", "energy_above_hull_meV_per_atom": 18, "magnetic_order": "none"}, "notes_on_the_results": {"notes": ["Within 1.5 eV of the Fermi level the density of states, per eV and atom and averaged over about 0.1 eV, is highest (0.83) at −1.40 eV. Within 1.5 eV of the Fermi level it is lowest (0.32) at +1.05 eV."]}, "run_times": {"this_property": ["Our DFT code, r²SCAN single point with density of states, 2 runs (10 atoms, 256 k-points, 1,350-point k-mesh for the density of states): 41 to 47 s each on 16 vCPUs (AMD EPYC).", "Of these, the runs added for the analysis of the shells (methods run: r²SCAN) used 13 vCPU-minutes.", "Of these, the runs added for the analysis of the Fermi level (methods run: r²SCAN) used 11 vCPU-minutes.", "A calculation may also rest on runs that weren't added for it."]}}